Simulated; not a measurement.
{"formula": "Y2SnI2", "space_group": "R-3m", "property": "Bader charges", "method": {"name": "r²SCAN+rVV10, with Bader's analysis of the density", "program": "our DFT code", "known_error": "In our tests on over 100 crystals, our DFT code's and VASP's mean charges of an element differed by 0.01 e in the median, and by about 0.3 e at most, in perchlorates, where our DFT code's match a calculation with all the electrons."}, "notes": ["A Bader charge is not an oxidation state: in a salt it's usually smaller, and in an alloy it also counts how the atoms share the space.", "Our own script averages the atoms' charges, and gives any maximum of the density on a bond between two like atoms of a non-metal or metalloid to those atoms.", "The values leave out spin–orbit coupling.", "The remaining notes are on the crystal's structure and ground state.", "With spin–orbit coupling a gap in r²SCAN+rVV10 is usually too narrow, so it needn't be nearer the real one than the gap without."], "caution": "The crystal's structure or ground state is in some doubt; see the notes after the results.", "structure": {"cell": {"a": 4.363, "c": 31.852}, "sites": [["Y", "6c", 0, 0, 0.3863], ["Sn", "3a", 0, 0, 0], ["I", "6c", 0, 0, 0.2199]], "relaxed_in": "r²SCAN+rVV10", "starting_structure": "a calculated one, made by putting other elements into a structure from the Materials Project or the Crystallography Open Database and relaxing it with the learned potential PET-OMat"}, "values": {"mean_charges_e": {"Y": 1.74, "Sn": -2.02, "I": -0.73}, "mean_basin_volumes_Å3": {"Y": 17.2, "Sn": 42.8, "I": 48.7}}, "ground_state": {"method": "r²SCAN+rVV10", "program": "our DFT code", "energy_above_hull_meV_per_atom": 0, "magnetic_order": "none"}, "notes_on_the_results": {"notes": ["The remaining notes are on the crystal's structure and ground state.", "In r²SCAN+rVV10, a gap as narrow as this crystal's is often half the real one, or less.", "Spin–orbit coupling takes the ground state's density of states at the Fermi level from 0.00 to 0.03 per eV per atom."]}, "run_times": {"this_property": ["Our DFT code, r²SCAN+rVV10 single point with Bader charges (5 atoms, 338 k-points): 21 s on 4 vCPUs (Intel Xeon)."]}}